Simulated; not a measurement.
{"formula": "CuMg3O4", "space_group": "Cmmm", "property": "band gap and magnetic moments under pressure", "method": {"name": "r²SCAN, from cells of slightly less and more volume with the shape and atoms relaxed, at 0 K", "program": "dft", "known_error": "In our tests of r²SCAN on nine mostly stiff crystals without moments, the gap's dE/d ln V was on average 1.0 eV from the measured one and its dE/dP 7 meV per GPa, though a soft crystal's error per GPa can be many times that, and those tests say nothing of a magnet's slopes."}, "notes": ["The remaining notes are on the crystal's structure and ground state.", "r²SCAN can choose the wrong magnetic order, or give one to a crystal that really has none."], "caution": "Some of these results are doubtful; see the notes after them.", "values": {"gap_slope_with_pressure_meV_per_GPa": -4.4, "gap_slope_with_log_volume_eV": 0.72, "least_direct_gap_slope_with_log_volume_eV": 1.18, "log_moment_slope_with_log_volume": 0.02, "hydrostatic_bulk_modulus_GPa": 166}, "structure": {"cell": {"a": 6.068, "b": 8.168, "c": 3.023}, "sites": [["Cu", "2a", 0, 0, 0], ["Mg", "2b", 0.5, 0, 0], ["Mg", "4f", 0.25, 0.25, 0.5], ["O", "4h", 0.267, 0, 0.5], ["O", "4i", 0, 0.2416, 0]], "relaxed_in": "r²SCAN", "starting_structure": "a calculated one from the Alexandria database"}, "ground_state": {"method": "r²SCAN", "program": "dft", "energy_above_hull_meV_per_atom": 64, "band_gap_eV": 0.42, "magnetic_order": "antiferromagnetic"}, "notes_on_the_results": {"notes": ["With 2% less and more volume (steps of 0.02 in ln V), and the shape and atoms relaxed, in the same magnetic order, the pressure changes by +3.46 and −3.17 GPa, which is a bulk modulus of 166 GPa. Each 1% of volume changes a by 0.40%, b by 0.23% and c by 0.38%.", "The r²SCAN gap changes by −15 meV when squeezed and by +13 meV when stretched, so dE/d ln V is 0.72 eV and dE/dP is −4.4 meV per GPa.", "The least direct gap changes by −25 meV when squeezed and by +23 meV when stretched, so its dE/d ln V is 1.18 eV and its dE/dP is −7.1 meV per GPa.", "The integral of the spin density's size, which is 0.13 μB per atom, changes by −0.05% when squeezed and by +0.04% when stretched, so d ln m/d ln V is 0.02.", "Its elastic constants didn't settle whether the structure is mechanically stable, and these results are for it with its symmetry kept.", "A slope of under 1 eV in the volume is within the method's error, so even its sign is unsure.", "The remaining notes are on the crystal's structure and ground state.", "Another structure of this formula, one from the Materials Project in space group Pm-3m, lies 33 meV per atom below the crystal.", "Without a U, the gap in r²SCAN of a compound with moments on an open d shell can be several times too narrow."]}, "run_times": {"this_property": ["r²SCAN relaxation in a fixed cell, 6 runs (16 atoms, 264 k-points, spin-polarised): from 10 s (1 step) to 22 s (4 steps) on 16 vCPUs (AMD EPYC), summing to 88 s.", "r²SCAN single point with band energies, 3 runs (16 atoms, 264 k-points, bands at 55 k-points, spin-polarised): 8 to 12 s each on 16 vCPUs (AMD EPYC), summing to 31 s.", "Together these used 32 vCPU-minutes."]}}